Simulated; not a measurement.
{"subject": "Diffusion of one Cu adatom on Al(111) under 1.5% of biaxial tension", "series": ["Adatoms on Al(111) under 1.5% of biaxial tension, in which the adatom changes", "Cu adatoms on Al(111), under strain, in which the biaxial strain changes"], "substrate": "The cell has Al₆₄ and one adatom, in 11.45 × 11.45 Å at 60°, and is 22.4 Å high. It was cut from the fcc crystal (a = 3.990 Å in r²SCAN+rVV10), with close-packed rows along x, and its lowest 32 atoms are held. The clean slab was relaxed in each semilocal method, also from one random shake, which found nothing lower by over 0.02 eV. No other reconstruction was tried, whatever the real face does.", "method": {"r²SCAN+rVV10": "Plane-wave PAW in the DFT code, with a cutoff of 450 eV (the middle of a smooth one), 3 × 3 k-points centred on Γ, Gaussian smearing of 0.15 eV extrapolated to zero, and a dipole correction. Sites and saddles were run without spin, unless a test of each found a lower magnetic state. Each site and saddle is converged to 0.03 eV/Å on DFT's own forces, and each saddle's DFT curvature along its path is negative or nearly zero, unless a doubt says otherwise. Forces had an SCF tolerance of 1e-6 eV an atom, which is looser than the default. Each energy had the default, and the program's search for lower electronic states.", "PBEsol": "Converged in the same way at its own lattice constant (+0.6%), with a cutoff of 420 eV. Its points began at r²SCAN+rVV10's, and it had no search of its own for other sites or paths.", "RPBE": "Converged in the same way at its own lattice constant (+1.9%), with a cutoff of 420 eV. Its points began at r²SCAN+rVV10's, and it had no search of its own for other sites or paths.", "search": "The learned potential PET-MAD-S v1.6.0 and then PET-OMAD-S v1.0.0, corrected to this case's 23 r²SCAN+rVV10 points, proposed the structures. From 6 unlike places it found 3 sites and traced 2 paths between sites, and 6 exchanges with one surface atom, of which DFT followed the lowest if it came within about 0.6 eV of the hops. Every energy here is DFT's, but which sites a saddle joins, and the stability of each point in other directions, rest on that corrected potential.", "left_out": "The energies have no zero-point or thermal part, and no spin–orbit coupling. The cell is neutral, and the surface has no defects but those named."}, "known_errors": ["No measurement on a strained, capped, alloyed or partly covered metal was compared. Against 87 measured barriers on flat faces, mostly of metals, r²SCAN+rVV10's median error is 26% (0.08 eV), more often too high than too low, which misses our mark of 20%. Between cases that share an adatom or a substrate and differ by over 0.1 eV, it has the right order in 169 of 186 pairs, with a mean error of 47% of the mean difference. The measurements have errors too, and those of different laboratories sometimes differ severalfold. On the 67 that all three have, the median errors are 25% in r²SCAN+rVV10, 26% in PBEsol and 19% in RPBE.", "Against 26 measured adsorption energies of metal atoms, nearly all on metals, r²SCAN+rVV10's median error is 26% (0.53 eV; always guessing the measured median gives 15%), and it binds too strongly in 21. That misses our mark of 10%.", "A harder search from other starts, begun on another potential, was made for 24 random cases of this sort. It changed none of 31 barriers by over 0.03 eV, and 2 more had a value in only one of the searches. Rearranged structures are only met by chance, and it met one over 0.1 eV below the usual search's lowest in 1 of those cases. In one its lowest site was 1.6 eV (20%) higher.", "In 15 random cases on flat metals, two more layers with a finer k-mesh and more vacuum changed barriers by a mean of 0.01 eV (2% of their mean size) and at most 0.03 eV, and adsorption energies by a mean of 0.04 eV (1% or less of their mean size) and at most 0.14 eV. In 1 case the larger cell gave no barrier. In one more the two cells' lowest sites were unlike structures, 2.8 eV apart.", "In 11 random cases on flat metals, a wider cell changed barriers by a mean of 0.01 eV (3% of their mean size) and at most 0.07 eV, and adsorption energies by a mean of 0.04 eV (1% of their mean size) and at most 0.11 eV. In one more the two cells' lowest sites were unlike structures, 1.1 eV apart."], "meanings": "An adsorption energy is from the clean slab and the free atom, and is negative where the atom binds. A barrier for hopping is the highest saddle on the lowest route that was found from the adatom's lowest site to a copy of it, less that site's energy. A structure counts as rearranged, and not as a site, if an atom of the slab has left its place, or if the adatom lies over 2 Å below where it would touch the slab from above (by covalent radii). In an exchange the adatom takes a surface atom's place, and that atom becomes the adatom. Its barrier also counts from the lowest site.", "energies_eV": {"barrier for hopping, in the easiest direction": {"r²SCAN+rVV10": 0.031, "PBEsol": 0.034, "RPBE": 0.033}, "barrier for exchange with a surface atom": {"r²SCAN+rVV10": 0.473, "PBEsol": 0.397, "RPBE": 0.374}, "adsorption energy": {"r²SCAN+rVV10": -3.141, "PBEsol": -3.227, "RPBE": -2.513}}, "agreement_between_methods": ["The barrier for hopping spans 0.003 eV among these 3 methods, or 9% of their mean size.", "The adsorption energy spans 0.714 eV among these 3 methods, or 24% of their mean size.", "Of the easiest hop and exchange, the easiest hop is lower in r²SCAN+rVV10, PBEsol and RPBE.", "They agree on the sign of each energy that more than one of them gives."], "rates_per_second": {"about": "At 25, 100, 250 and 400 °C, for crossing one copy of that saddle from the site that its barrier counts from, by transition-state theory with no tunnelling or recrossing. Every method takes r²SCAN+rVV10's prefactors, which treat the adatom alone, on a held slab, as a quantum harmonic oscillator. The prefactors haven't been checked against measurements, and an error of 0.1 eV in a barrier changes a rate 49-fold at 25 °C and 5.6-fold at 400 °C.", "hopping, in the easiest direction": {"prefactor": "2.9e12, 2.9e12, 2.9e12, 2.9e12 (from vibrations of 3.6, 3.6 and 4.9 THz at the site, and 4.5 and 4.8 THz across the saddle)", "note": "The barrier is under 3 kT from 25 °C in r²SCAN+rVV10, PBEsol and RPBE. The motion is then no longer by separate hops, and the rate is only a scale.", "r²SCAN+rVV10": "8.6e11, 1.1e12, 1.4e12, 1.7e12", "PBEsol": "7.7e11, 1.0e12, 1.3e12, 1.6e12", "RPBE": "8.0e11, 1.0e12, 1.4e12, 1.6e12", "fastest_over_slowest": "1.1, 1.1, 1.1, 1.1"}, "exchange with a surface atom": {"prefactor": "2.9e12, 2.9e12, 2.9e12, 2.9e12 (assumed to be that for hopping in the easiest direction, so these rates may be tenfold off or more)", "r²SCAN+rVV10": "2.9e4, 1.2e6, 8.0e7, 8.2e8", "PBEsol": "5.6e5, 1.2e7, 4.3e8, 3.1e9", "RPBE": "1.4e6, 2.6e7, 7.1e8, 4.5e9", "fastest_over_slowest": "47, 22, 9, 5.5"}}, "routes_in_r²SCAN+rVV10": {"barrier for hopping, in the easiest direction": "Routes of this height span the whole plane. On the corrected potential one of them has 4 moves, of 0.8, 0.9, 0.9 and 0.8 Å, and advances by (2.9, 0.0) Å.", "barrier for exchange with a surface atom": "On the corrected potential the Al atom that is pushed out ends 2.6 Å from where the adatom was."}, "sites_and_saddles_in_r²SCAN+rVV10": {"lowest site": {"place": "an hcp hollow (above an atom of the second layer)", "nearest_neighbours_A": "3 Al at 2.37", "height_over_the_clean_slab's_outermost_atom_A": 1.6, "most_displaced_atom_of_the_slab": "Al, by 0.14 Å", "adatom's_Bader_charge_e": -1.23, "adatom's_Hirshfeld_moment_muB": 0.0, "change_in_the_work_function_eV": -0.04, "atoms_around_the_adatom_A": "Cu 0.00 0.00 0.00; Al -1.54 0.90 -1.56; Al 0.01 -1.78 -1.56; Al 1.55 0.89 -1.56; Al -2.87 -1.65 -1.59; Al 2.88 -1.66 -1.59; Al 0.00 3.32 -1.59; Al 0.00 0.00 -3.81"}, "saddle of the hop": {"energy_over_the_lowest_site_eV": 0.031, "place": "0.4 Å from a bridge", "nearest_neighbours_A": "2 Al at 2.33, 1 Al at 2.50", "height_over_the_clean_slab's_outermost_atom_A": 1.57, "most_displaced_atom_of_the_slab": "Al, by 0.24 Å", "adatom's_Bader_charge_e": -1.2, "adatom's_Hirshfeld_moment_muB": 0.0, "change_in_the_work_function_eV": -0.03, "adatom's_rough_share_of_the_motion_along_the_path": 0.64, "atoms_around_the_adatom_A": "Cu 0.00 0.00 0.00; Al 1.17 -1.25 -1.58; Al -0.49 1.64 -1.58; Al -1.77 -1.02 -1.43; Al 2.34 1.35 -1.44; Al -0.40 -3.58 -1.58; Al -3.30 1.45 -1.58; Al 1.02 0.59 -3.80"}, "saddle of the exchange": {"energy_over_the_lowest_site_eV": 0.473, "nearest_neighbours_A": "1 Al at 2.27, 1 Al at 2.30, 1 Al at 2.44, 1 Al at 2.70", "height_over_the_clean_slab's_outermost_atom_A": 1.22, "most_displaced_atom_of_the_slab": "Al, by 1.49 Å, with its neighbours 1 Cu at 2.27, 1 Al at 2.52, 1 Al at 2.59 Å", "adatom's_Hirshfeld_moment_muB": 0.0, "change_in_the_work_function_eV": 0.07, "adatom's_rough_share_of_the_motion_along_the_path": 0.21, "atoms_around_the_adatom_A": "Cu 0.00 0.00 0.00; Al -1.73 -1.48 -0.11; Al 0.69 1.77 -1.29; Al 1.97 -0.87 -1.16; Al -2.12 1.28 -1.08; Al 0.44 -3.30 -1.19; Al -0.86 0.70 -3.47; Al 0.51 -1.72 -3.46; Al 3.50 1.61 -1.29; Al 2.00 0.74 -3.50"}, "end of the exchange": {"nearest_neighbours_A": "1 Al at 2.38, 2 Al at 2.45, 2 Al at 2.46, 2 Al at 2.69, 1 Al at 2.74", "height_over_the_clean_slab's_outermost_atom_A": -0.36, "most_displaced_atom_of_the_slab": "Al, by 1.69 Å, with its neighbours 1 Cu at 2.38, 2 Al at 2.62 Å", "place": "in the place of the atom that it pushed out", "adatom's_Bader_charge_e": -2.34, "adatom's_Hirshfeld_moment_muB": 0.0, "change_in_the_work_function_eV": 0.03, "atoms_around_the_adatom_A": "Cu 0.00 0.00 0.00; Al -1.41 -0.82 1.74; Al 2.41 -0.29 0.33; Al 0.96 2.23 0.33; Al 0.91 -1.16 -1.97; Al -0.55 1.36 -1.97; Al 0.66 -2.57 0.40; Al -1.90 1.86 0.40; Al -1.90 -1.10 -1.64; Al 2.33 1.35 -1.95; Al -2.18 -2.97 0.47; Al -3.66 -0.40 0.47; Al -3.41 1.28 -1.90; Al -0.60 -3.60 -1.90"}, "other site 1": {"energy_over_the_lowest_site_eV": 0.003, "place": "an fcc hollow (above no atom of the second layer)", "nearest_neighbours_A": "3 Al at 2.38", "height_over_the_clean_slab's_outermost_atom_A": 1.66, "most_displaced_atom_of_the_slab": "Al, by 0.13 Å", "adatom's_Bader_charge_e": -1.16, "adatom's_Hirshfeld_moment_muB": 0.0, "change_in_the_work_function_eV": -0.06, "atoms_around_the_adatom_A": "Cu 0.00 0.00 0.00; Al -1.53 -0.88 -1.60; Al 0.00 1.77 -1.60; Al 1.53 -0.89 -1.60; Al 2.86 1.65 -1.64; Al -2.86 1.65 -1.64; Al 0.00 -3.31 -1.64"}, "other site 2": {"energy_over_the_lowest_site_eV": 0.011, "place": "a bridge", "nearest_neighbours_A": "2 Al at 2.31, 1 Al at 2.60, 1 Al at 2.68", "height_over_the_clean_slab's_outermost_atom_A": 1.49, "most_displaced_atom_of_the_slab": "Al, by 0.31 Å", "adatom's_Bader_charge_e": -1.31, "adatom's_Hirshfeld_moment_muB": 0.0, "change_in_the_work_function_eV": 0.0, "atoms_around_the_adatom_A": "Cu 0.00 0.00 0.00; Al 0.81 -1.54 -1.52; Al -0.93 1.47 -1.52; Al 1.94 1.12 -1.31; Al -2.03 -1.17 -1.30; Al 0.64 0.37 -3.70; Al 0.67 3.77 -1.51; Al 3.60 -1.31 -1.51; Al -3.70 1.23 -1.50; Al -0.78 -3.82 -1.50"}}, "clean_surface": {"work_function_eV": {"r²SCAN+rVV10": 4.07, "PBEsol": 4.03, "RPBE": 3.89}}, "free_atom": {"moment_muB": {"r²SCAN+rVV10": 1.0, "PBEsol": 1.0, "RPBE": 1.0}}, "run_times": ["r²SCAN+rVV10 relaxation of a bulk metal in the DFT code (1 atoms): 7 s on 8 vCPUs (AMD EPYC).", "r²SCAN+rVV10 relaxation of a clean slab (64 atoms): 76 s on 16 vCPUs (AMD EPYC).", "search for sites and paths on the learned potential PET-MAD-S v1.6.0 (65 atoms): 219 s on 8 vCPUs (Intel Xeon).", "r²SCAN+rVV10 single points that steer the search in the DFT code, 3 runs (65 atoms): 49 to 194 s each on 16 vCPUs (AMD EPYC, Intel Xeon).", "search for sites and paths on the learned potential PET-OMAD-S v1.0.0, corrected to the DFT points so far, 3 runs (65 atoms): 190 to 250 s each on 8 vCPUs (AMD EPYC, Intel Xeon).", "r²SCAN+rVV10 points that settle a minimum, and its search for lower states, in the DFT code, 4 runs (65 atoms): 116 to 322 s each on 16 vCPUs (AMD EPYC, Intel Xeon).", "r²SCAN+rVV10 points that settle a saddle, and its search for lower states, in the DFT code, 3 runs (65 atoms): 205 to 287 s each on 16 vCPUs (Intel Xeon).", "r²SCAN+rVV10 single point of a clean slab, with the search for lower states, in the DFT code (64 atoms): 352 s on 16 vCPUs (Intel Xeon).", "r²SCAN+rVV10 states of a free atom in the DFT code (1 atoms): 31 s on 8 vCPUs (AMD EPYC).", "r²SCAN+rVV10 single points for the adatom's vibrations in the DFT code, 2 runs (65 atoms): 159 to 273 s each on 16 vCPUs (Intel Xeon).", "PBEsol relaxation of a bulk metal in the DFT code (1 atoms): 5 s on 8 vCPUs (AMD EPYC).", "PBEsol relaxation of a clean slab, 2 runs (64 atoms): 25 to 54 s each on 16 vCPUs (AMD EPYC, Intel Xeon).", "PBEsol single point of a clean slab, with the search for lower states, in the DFT code (64 atoms): 54 s on 16 vCPUs (AMD EPYC).", "PBEsol states of a free atom in the DFT code (1 atoms): 11 s on 8 vCPUs (AMD EPYC).", "PBEsol points that settle a minimum, and its search for lower states, in the DFT code, 3 runs (65 atoms): 90 to 315 s each on 16 vCPUs (AMD EPYC, Intel Xeon).", "PBEsol points that settle a saddle, and its search for lower states, in the DFT code, 3 runs (65 atoms): 84 to 151 s each on 16 vCPUs (AMD EPYC, Intel Xeon).", "RPBE relaxation of a bulk metal in the DFT code (1 atoms): 6 s on 8 vCPUs (AMD EPYC).", "RPBE relaxation of a clean slab, 2 runs (64 atoms): 21 to 111 s each on 16 vCPUs (Intel Xeon).", "RPBE single point of a clean slab, with the search for lower states, in the DFT code (64 atoms): 103 s on 16 vCPUs (Intel Xeon).", "RPBE states of a free atom in the DFT code (1 atoms): 11 s on 8 vCPUs (AMD EPYC).", "RPBE points that settle a minimum, and its search for lower states, in the DFT code, 3 runs (65 atoms): 128 to 230 s each on 16 vCPUs (Intel Xeon).", "RPBE points that settle a saddle, and its search for lower states, in the DFT code, 3 runs (65 atoms): 68 to 193 s each on 16 vCPUs (AMD EPYC, Intel Xeon)."]}